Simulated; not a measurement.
{"formula": "CoSn2", "space_group": "I4/mcm", "property": "relaxed structure and formation energy", "method": {"name": "r²SCAN", "program": "dft", "known_error": "On magnetic metals in our tests, it missed measured formation enthalpies by 0.08 eV per atom and volumes by 2% on average."}, "notes": ["A learned potential took the relaxation's first steps, and DFT finished it. No distortion of lower symmetry was looked for, except any that an order of spins or orbitals brings, so the crystal may be unstable against one.", "The values with spin–orbit coupling rest on a further run, with no atom moved and the spins started along c. All the others leave it out.", "The hull is built from a list of measured and predicted phases of these elements, in the same method. Most of those were relaxed by a learned potential and then loosely by DFT, which in a few left the potential's cell as it was.", "In our tests the cohesive energies of 22 transition metals missed by 0.4 eV per atom on average, and a compound carries its elements' errors in proportion.", "The states at the Fermi level are averaged over about 0.1 eV.", "The formation energy is relative to ferromagnetic fcc Co (lower in r²SCAN than its usual form) and grey Sn.", "A real form can lie above another if it is made at high pressure or temperature. DFT can also misrank two forms, as r²SCAN puts rutile above anatase, and hcp Co above bcc.", "r²SCAN puts the magnetic metals Cr, Fe and Co too low in energy beside many of their compounds, so one that has been made can seem unstable, most of all where that element is among its competing phases. In our tests, the formation energies of CoSb, Co₂P, Zr₂Co, HfCo₂, FeGe, FeSi and Cr₃Si lay about 0.1 to 0.2 eV per atom above measured ones, but those of Pt's alloys with Cr or Fe (CrPt₃, FePt, FePt₃ and Fe₃Pt) lay about as far below. r²SCAN puts grey tin, the reference for Sn, about 0.1 eV per atom too far below white tin, the metal (against the real difference in Mehl et al., arXiv:2010.07168). So a metal's formation energy can be about 0.1 eV too high for each Sn atom, as our fit to measured intermetallics also finds, with a wide scatter. That changes its energy above the hull only where elemental Sn is a competing phase.", "r²SCAN can give a metal moments that are too large, or that the real one lacks, and can choose the wrong order."], "structure": {"cell": {"a": 6.32, "c": 5.452}, "sites": [["Co", "4a", 0, 0, 0.25], ["Sn", "8h", 0.1671, 0.6671, 0]], "relaxed_in": "r²SCAN", "before_relaxation": {"source": "a measured one from the Crystallography Open Database", "space_group": "I4/mcm", "cell": {"a": 6.365, "c": 5.457}, "sites": [["Co", "4a", 0, 0, 0.25], ["Sn", "8h", 0.158, 0.658, 0]]}}, "values": {"formation_energy_eV_per_atom": 0.112, "energy_above_hull_meV_per_atom": 112, "cohesive_energy_eV_per_atom": 3.64, "band_gap_eV": 0.0, "states_at_fermi_level_per_eV_per_atom": 0.29, "unenhanced_sommerfeld_coefficient_mJ_per_K2_per_mol_of_atoms": 0.69, "density_g_per_cm3": 9.04, "volume_Å3_per_atom": 18.15, "magnetic_order": "antiferromagnetic", "kind_of_order_is_decided_in_this_method": true, "net_moment_μB_per_formula_unit": 0.0, "formation_energy_with_spin_orbit_eV_per_atom": 0.116, "band_gap_with_spin_orbit_eV": 0.0, "states_at_fermi_level_with_spin_orbit_per_eV_per_atom": 0.3, "dimensions_of_bonding": 3, "is_polar": false, "nearest_neighbours_Å": {"Co–Sn": 2.72}, "neighbours": {"Co": "8 Sn at 2.72 Å and 2 Co at 2.73 Å", "Sn": "4 Co at 2.72 Å and 11 Sn at 2.99 to 3.45 Å"}, "lowest_mixture_of_other_formulas": [{"formula": "Sn", "share_of_atoms": 0.667}, {"formula": "Co", "share_of_atoms": 0.333}], "energy_above_that_mixture_meV_per_atom": 112}, "measured": ["Measured at an unlisted temperature: a = 6.365 Å and c = 5.457 Å (Annales de Chimie (Paris), page 175, 1969; COD 1524261). The relaxed volume is 1.5% smaller. In the measured cell, the relaxed fractional coordinates put every atom within 0.09 Å of its measured place.", "Measured: volume 18.42 Å³/atom (diffraction)."], "notes_on_the_results": {"notes": ["Another structure of this formula, one built by analogy with a form of IrSn₂, in space group Fm-3m, lies 55 meV per atom below the crystal. That structure has a formation energy of 0.058 eV per atom and 19.2 Å³ per atom, and is listed with 3 atoms in its primitive cell. On its own mesh of k-points, that structure's gap is zero in r²SCAN.", "The relaxed crystal is itself among the listed phases, one from the Materials Project, and the Materials Project or the COD lists a sample in its space group.", "Its electrons could fill whole bands, but these overlap the next by at least 1.30 eV."]}, "run_times": {"relaxation_and_ground_state": ["r²SCAN single point, 11 runs: from 6 s (6 atoms, 288 k-points, light settings) to 86 s (12 atoms, 144 k-points, spin-polarised, light settings) on 4 vCPUs (Intel Xeon), summing to 6.6 min.", "r²SCAN single point, 2 runs (12 atoms, spin-polarised): 35 s (384 k-points) and 81 s (180 k-points, light settings) on 16 vCPUs.", "r²SCAN relaxation (6 atoms, 7×7×7 k-mesh, 5 steps): 43 s on 4 vCPUs (Intel Xeon).", "r²SCAN relaxation (12 atoms, 180 k-points, spin-polarised, 6 steps): 63 s on 16 vCPUs (AMD EPYC).", "r²SCAN single point with band energies (12 atoms, 384 k-points, bands at 123 k-points, spin-polarised): 53 s on 16 vCPUs (AMD EPYC).", "r²SCAN single point with density of states (12 atoms, 108 k-points, 864-point k-mesh for the density of states, spin-polarised): 22 s on 16 vCPUs (Intel Xeon).", "r²SCAN+SOC single point with density of states (12 atoms, 108 k-points, 864-point k-mesh for the density of states): 4.8 min on 16 vCPUs (Intel Xeon).", "Together these used 2.9 vCPU-hours."]}}